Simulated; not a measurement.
{"formula": "Rb2USnSe4", "space_group": "P2/m", "property": "band gap", "method": {"name": "HSE06, without phonons or spin–orbit coupling", "program": "dft", "known_error": "We have no test on such magnets, and in our tests on four magnetic dioxides of actinides HSE06 missed the measured gap by 0.3 eV on average."}, "notes": ["Whether the gap is direct is judged in the zone of the magnetic cell, which is twice as large as the crystal's primitive cell and folds its bands.", "Spin–orbit coupling, which is left out, splits a partly filled f shell, and may change this gap markedly.", "The remaining notes are on the crystal's structure and ground state.", "A partly filled 5f shell has several states in r²SCAN, and a calculation can end in one that is up to 0.1 eV per atom above the lowest, with another gap and another ranking of the magnetic orders.", "The ground state's moments on uranium are the spins alone, without the orbital moments that spin–orbit coupling brings. The real moments on uranium, and their order, may be quite different, or they may vanish.", "r²SCAN puts the filled 5f levels of uranium too high and the empty ones too low, so the real gap may be much wider than r²SCAN's.", "r²SCAN+rVV10 can choose the wrong magnetic order, or give one to a crystal that really has none."], "values": {"band_gap_eV": 1.64, "gap_type": "indirect", "least_direct_gap_eV": 1.71, "band_gap_with_spin_orbit_eV": null}, "structure": {"cell": {"a": 7.55, "b": 4.314, "c": 8.129, "beta": 107.24}, "sites": [["Rb", "1a", 0, 0, 0], ["Rb", "1e", 0.5, 0.5, 0], ["U", "1f", 0, 0.5, 0.5], ["Sn", "1g", 0.5, 0, 0.5], ["Se", "2m", 0.2213, 0, 0.6972], ["Se", "2n", 0.2473, 0.5, 0.3022]], "relaxed_in": "r²SCAN+rVV10", "starting_structure": "a calculated one from the Alexandria database"}, "ground_state": {"method": "r²SCAN+rVV10", "program": "dft", "energy_above_hull_meV_per_atom": 0, "band_gap_eV": 0.68, "band_gap_with_spin_orbit_eV": 0.49, "magnetic_order": "antiferromagnetic"}, "notes_on_the_results": {"notes": ["HSE06 with spin–orbit coupling isn't set up here for magnets. The change that the coupling makes in r²SCAN+rVV10 would leave a gap of 1.45 eV, but what it does to this partly filled shell there needn't hold in HSE06."]}, "run_times": {"this_property": ["HSE06 single point with band energies (16 atoms, 18 k-points, bands at 7 k-points, spin-polarised): 17 min on 16 vCPUs (Intel Xeon).", "HSE06 single point with band energies (16 atoms, 18 k-points, bands at 7 k-points, spin-polarised): 29 min on 32 vCPUs (Intel Xeon).", "PBEsol+U single point, 2 runs (16 atoms, 6 k-points, spin-polarised): 14 s to 3.0 min each on 4 vCPUs (AMD EPYC).", "PBEsol+U search for the lowest filling of the orbitals (16 atoms, 6 k-points, spin-polarised, light settings): 7.0 min on 4 vCPUs (AMD EPYC).", "Together these used 21 vCPU-hours."]}}